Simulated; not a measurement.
{"formula": "KCrSnS4", "space_group": "Pm", "property": "band gap", "method": {"name": "HSE06, without phonons or spin–orbit coupling, but for the values that name the coupling", "program": "dft", "known_error": "In our tests on 44 magnetic insulators of 3d metals, HSE06 missed the measured gap, mostly an edge of absorption, by 0.7 eV on average, and was usually too wide."}, "notes": ["Whether the gap is direct is judged in the zone of the magnetic cell, which is 4 times as large as the crystal's primitive cell and folds its bands.", "HSE06 can open a false gap in a magnetic chalcogenide, pnictide or intermetallic compound of V, Cr, Fe, Co or Ni that is really a metal, or make a real gap far too wide: in one of our tests three times the measured one.", "That is with the moments along c, and is only an estimate, since a magnet's band edges may be other states in the two methods.", "The remaining notes are on the crystal's structure and ground state.", "r²SCAN can choose the wrong magnetic order, or give one to a crystal that really has none."], "caution": "The crystal's structure or ground state is in some doubt; see the notes after the results.", "structure": {"cell": {"a": 6.221, "b": 3.659, "c": 7.88, "beta": 105.92}, "sites": [["K", "1a", 0, 0, 0], ["Cr", "1a", 0.14, 0, 0.5072], ["Sn", "1b", 0.64, 0.5, 0.5019], ["S", "1a", 0.5266, 0, 0.6893], ["S", "1a", 0.7568, 0, 0.3177], ["S", "1b", 0.0482, 0.5, 0.682], ["S", "1b", 0.2303, 0.5, 0.3305]], "relaxed_in": "r²SCAN", "starting_structure": "a calculated one from the Materials Project"}, "values": {"band_gap_eV": 2.03, "gap_type": "indirect", "least_direct_gap_eV": 2.36, "band_gap_with_spin_orbit_eV": 2.03}, "ground_state": {"method": "r²SCAN", "program": "dft", "energy_above_hull_meV_per_atom": 17, "band_gap_eV": 1.45, "band_gap_with_spin_orbit_eV": 1.45, "magnetic_order": "antiferromagnetic"}, "notes_on_the_results": {"notes": ["Spin–orbit coupling doesn't change the gap in r²SCAN on this structure, and so is taken not to change HSE06's.", "The remaining notes are on the crystal's structure and ground state.", "The crystal lies 17 meV per atom above another structure of this formula, one from our own calculations in space group P2_1/m."]}, "run_times": {"this_property": ["HSE06 single point with band energies (28 atoms, 18 k-points, bands at 7 k-points, spin-polarised): 71 s on 32 vCPUs (AMD EPYC)."]}}